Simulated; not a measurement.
{"series": "MoCl4* + Zn* → MoCl3* + ZnCl* on Mo(110)", "what_changes": "the layer that covers the face", "about": "These values are gathered from the members' own records, and the series may have further members that aren't given here. A pair of members is compared in the methods that have both. The methods disagree on it if two put it in opposite orders, each by more than any stated margin, and it's otherwise too close to tell if one is within that margin. Signs are counted likewise. A percentage is null where the mean size is within the margin. Agreement between methods doesn't show that they're right.", "quantities": [{"quantity": "the top above the reactants, in eV", "methods_and_checks": ["Plane-wave PAW DFT. rev-vdW-DF2 made the structures and vibrations, from starts that learned potentials proposed, and r²SCAN+rVV10, optB88-vdW and RPBE are single points on those structures. optB88-vdW is close kin to rev-vdW-DF2, so their agreement shows little. RPBE has no dispersion, so it binds large fragments too weakly, to the slab and to each other. A star marks what is adsorbed. Energies are electronic, with no zero-point energy unless they say so. PET-MAD ran with D3 dispersion. A covered cell keeps its whole layer, and no barrier to getting through that is counted. Against 15 barriers of small molecules on Ru, Rh, Ir and NiAl, derived from measurements (three are those of functionals that match molecular beams, one of them RPBE), the mean absolute error was 0.41 eV (46% of the mean size) in rev-vdW-DF2, 0.50 (55%) in r²SCAN+rVV10, 0.35 (39%) in optB88-vdW and 0.16 (18%) in RPBE. On average rev-vdW-DF2 put the 7 from the gas 0.56 eV (77%) too low, the 5 splittings on the surface 0.29 eV (31%) too low and the 3 recombinations 0.28 eV (22%) too high. In rev-vdW-DF2, 29 differences between them of over 0.2 eV (0.87 on average) were 58% off, and 86% had the right sign. So rev-vdW-DF2 missed our pass mark (0.2 eV and 25%, with differences under 50% off and 85% right in sign). RPBE met it. Trends between faces are barely tested. No measured case had a halogen, a precursor or a large ligand, or was on Mo or a silicide. That check is of clean faces. Among spectators only two values were checked, water's binding among O on Ru and CO's barrier to burning among O on Rh (with 0.44 of a layer, against the measured 0.5), and the mean absolute error was 0.18 eV (20% of the mean size) in rev-vdW-DF2, 0.33 (37%) in r²SCAN+rVV10, 0.18 (21%) in optB88-vdW and 0.27 (30%) in RPBE. These are too few for a pass."], "members": [{"member": "none", "note": "On the lowest proposed path DFT couldn't converge this step's saddle, so the barrier is only an estimate, which may be too high or too low.", "r²SCAN+rVV10": 0.85, "optB88-vdW": 0.73, "RPBE": 0.76}, {"member": "Zn*, 16 in the cell, or 14.3 a nm²", "note": "Its own record lists doubts.", "rev-vdW-DF2": 0.51, "r²SCAN+rVV10": 0.79, "optB88-vdW": 0.53, "RPBE": 0.59}]}]}